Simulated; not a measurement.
{"formula": "Ca3Si2O7", "space_group": "P2_1/c", "property": "Seebeck coefficient against doping and temperature", "of": {"carriers": "electrons"}, "method": {"name": "Boltzmann equation at a constant relaxation time, on r²SCAN's bands with spin–orbit coupling", "program": "The DFT code and BoltzTraP2 26.3.1", "known_error": "In our only tests with gaps over 1 eV in r²SCAN, on three oxides and TiCoSb, whose gaps reach 2.2 eV, it fell short of all 14 measured coefficients, typically by a third. Our checks add no k-points between the lines that a note describes, so a value can occasionally be off by several times what they show, above all where many bands cross near an edge, as in a supercell."}, "notes": ["Each mass is that of one parabolic band with as many electrons and the same conductivity or Seebeck coefficient.", "The values without an axis are for grains of all orientations side by side. In so low a symmetry the axes are the conductivity's principal ones, which are found anew at each doping and temperature.", "While one sign of carrier conducts, the coefficient depends on how the relaxation time changes with energy, and not on its length. The second set of values has scattering in proportion to the density of states, which in doped crystals missed measurements by more, nearly always falling short, and sometimes had the wrong sign.", "The highest power factor is sought among the dopings of 10¹⁷ to 10²¹ per cm³ that give the coefficient the carriers' own sign, and leave the Fermi level within 0.5 eV of the gap.", "Doping only moves the Fermi level in the static crystal's bands, which is crude at 10²¹ per cm³. Phonon drag and polarons are left out, and whether the crystal can be so doped or so heated isn't calculated.", "The remaining notes are on the crystal's structure and ground state.", "The gap in r²SCAN is typically 20 to 30% too narrow, by our tests."], "caution": "Some of these results are doubtful; see the notes after them.", "values": {"net_doping_per_cm3": [1e+18, 1e+19, 1e+20, 1e+21], "seebeck_coefficient_microvolt_per_K": {"300 K": [-414, -223, -74, null], "600 K": [-505, -310, -133, null], "900 K": [-559, -362, -176, null]}, "seebeck_coefficient_with_scattering_by_density_of_states_microvolt_per_K": {"300 K": [-369, -180, -47, null], "600 K": [-456, -262, -93, null], "900 K": [-507, -310, -128, null]}, "seebeck_coefficient_by_axis_microvolt_per_K": {"best conducting": {"300 K": [-415, -223, -75, null], "600 K": [-506, -310, -134, null], "900 K": [-560, -363, -177, null]}, "second": {"300 K": [-414, -223, -75, null], "600 K": [-506, -310, -134, null], "900 K": [-560, -363, -177, null]}, "third": {"300 K": [-414, -223, -74, null], "600 K": [-504, -308, -132, null], "900 K": [-557, -360, -174, null]}}, "conductivity_over_relaxation_time_1e18_per_ohm_m_s": {"300 K": [0.051, 0.5, 4.8, null], "600 K": [0.049, 0.49, 4.7, null], "900 K": [0.047, 0.46, 4.5, null]}, "conductivity_over_relaxation_time_by_axis_1e18_per_ohm_m_s": {"best conducting": {"300 K": [0.052, 0.52, 4.9, null], "600 K": [0.05, 0.5, 4.8, null], "900 K": [0.048, 0.48, 4.7, null]}, "second": {"300 K": [0.051, 0.5, 4.8, null], "600 K": [0.049, 0.48, 4.7, null], "900 K": [0.047, 0.46, 4.5, null]}, "third": {"300 K": [0.05, 0.49, 4.7, null], "600 K": [0.047, 0.47, 4.5, null], "900 K": [0.045, 0.45, 4.3, null]}}, "fermi_level_above_the_conduction_band_bottom_eV": {"300 K": [-0.06, 0.01, 0.14, null], "600 K": [-0.17, -0.05, 0.12, null], "900 K": [-0.31, -0.13, 0.09, null]}, "conductivity_mass_in_electron_masses": {"300 K": [0.56, 0.56, 0.59, null], "600 K": [0.58, 0.58, 0.6, null], "900 K": [0.6, 0.61, 0.63, null]}, "seebeck_mass_in_electron_masses": {"300 K": [0.54, 0.54, 0.55, null], "600 K": [0.55, 0.55, 0.56, null], "900 K": [0.55, 0.55, 0.56, null]}, "highest_power_factor_over_relaxation_time_1e10_W_per_m_K2_s": {"300 K": 3.0, "600 K": 8.3, "900 K": 14}, "doping_at_that_power_factor_per_cm3": {"300 K": 3e+19, "600 K": 1e+20, "900 K": 2e+20}, "seebeck_coefficient_at_that_power_factor_microvolt_per_K": {"300 K": -133, "600 K": -136, "900 K": -141}, "gap_of_these_bands_eV": 5.09}, "structure": {"cell": {"a": 7.858, "b": 8.89, "c": 10.559, "beta": 119.5}, "sites": [["Ca", "4e", 0.2094, 0.0751, 0.1684], ["Ca", "4e", 0.2849, 0.093, 0.8412], ["Ca", "4e", 0.2896, 0.5587, 0.0089], ["Si", "4e", 0.016, 0.2155, 0.4102], ["Si", "4e", 0.4325, 0.734, 0.296], ["O", "4e", 0.0266, 0.1036, 0.9015], ["O", "4e", 0.0671, 0.1629, 0.5729], ["O", "4e", 0.1567, 0.1415, 0.3568], ["O", "4e", 0.21, 0.6543, 0.2029], ["O", "4e", 0.4214, 0.602, 0.8571], ["O", "4e", 0.451, 0.1021, 0.089], ["O", "4e", 0.4924, 0.2392, 0.3217]], "relaxed_in": "r²SCAN", "starting_structure": "a measured one from the Crystallography Open Database"}, "ground_state": {"method": "r²SCAN", "program": "dft", "energy_above_hull_meV_per_atom": 5, "magnetic_order": "none"}, "notes_on_the_results": {"notes": ["The bands have a gap of 5.09 eV, against a gap of 5.09 eV without spin–orbit coupling.", "Within 0.3 eV of their bottom, the conduction bands have minima at Γ (one valley).", "The sums count the calculated bands' states within 1.2 eV of the band edges, with BoltzTraP2's limit on the Fermi function's argument (fd._FD_XMAX) set to 60. For the second set, our script finds the mean squared velocity at each energy in bins of 0.005 meV, on up to eight randomly shifted k-meshes.", "BoltzTraP2 interpolated the bands from 609 k-points that symmetry leaves distinct, and misses further points near the edges by about 2 meV. The crystal's lattice planes lie up to 9.2 Å apart, so each k-point near a band edge was put on a line of 16 across the zone, at right angles to those planes. As a check, the sums were repeated with lines of half as many, and with a Fourier series that is smoother from one line to the next, each time with other random shifts. That changes the given tables of Seebeck coefficients and conductivities by 1% or less, with a coefficient's size taken as at least 86 μV/K and at most 500.", "A null Seebeck coefficient at one doping is where the Fermi level would lie over 0.5 eV beyond the gap, which wasn't calculated."]}, "run_times": {"this_property": ["r²SCAN+SOC single point with band energies, 7 runs (48 atoms, 16 k-points): from 72 s (bands at 22 k-points) to 11 min (bands at 127 k-points) on 16 vCPUs, summing to 41 min.", "BoltzTraP2, band interpolation and Boltzmann transport, 3 runs (48 atoms, 31 bands): from 38 s (307 irreducible k-points) to 43 s (609 irreducible k-points) on 4 vCPUs (Intel Xeon), summing to 2.0 min.", "BoltzTraP2, band interpolation and search for valleys (48 atoms, 31 bands, 104 irreducible k-points): 3 s on 4 vCPUs (AMD EPYC).", "Together these used 11 vCPU-hours."]}}